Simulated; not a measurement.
{"formula": "GeTe", "space_group": "Fm-3m", "property": "relaxed structure and ground state", "method": {"name": "revPBE", "program": "dft", "in_general": "The crystal is relaxed with density functional theory in a plane-wave PAW code, using revPBE, a GGA functional, with spin. DFT starts from a learned potential's guess (PET-MAD or PET-OMat) where that lies near the starting structure, and from the starting structure too where the guess goes far. A few collinear magnetic orders are tried wherever a moment survives, and the relaxation keeps the starting symmetry unless such an order lowers it. All this is at 0 K, for perfectly ordered crystals, without zero-point energy, spin–orbit coupling, a Hubbard U or long-range dispersion forces.", "caveats": ["Spin–orbit coupling, which is left out, may narrow or close this gap. In our tests on 257 tellurides, pooled over methods from PBE and r²SCAN to hybrids and G₀W₀, it took 0.2 eV off the gap in the median, and up to 0.6.", "At room temperature the crystal is rhombohedral, so a measurement may be of that form and not of this one."]}, "structure": {"cell": {"a": 6.056}, "sites": [["Ge", "4a", 0, 0, 0], ["Te", "4b", 0.5, 0.5, 0.5]], "relaxed_in": "revPBE", "starting_structure": "a calculated one from the Materials Project", "before_relaxation": {"space_group": "Fm-3m", "cell": {"a": 6.009}, "sites": [["Ge", "4a", 0, 0, 0], ["Te", "4b", 0.5, 0.5, 0.5]]}}, "values": {"volume_Å3_per_atom": 27.76, "density_g_per_cm3": 5.99, "formation_energy_eV_per_atom": -0.059, "band_gap_eV": 0.43, "least_direct_gap_eV": 0.43, "magnetic_order": "none"}, "notes_on_the_results": {"notes": ["Relaxed GeTe: space group Fm-3m, 2 atoms in the primitive cell, 27.76 Å³ per atom, 5.99 g/cm³", "Neighbours: Ge has 6 Te at 3.03 Å [GeTe₆ octahedron]. Te has 6 Ge at 3.03 Å.", "Formation energy: −0.059 eV per atom, from Ge (space group Fd-3m) and trigonal Te (space group P3_121).", "Magnetism: no moments survive from a start with parallel spins.", "Band gap (revPBE): 0.43 eV, direct, at L. Spin–orbit coupling, which is left out, may narrow or close this gap. In our tests on 257 tellurides, pooled over methods from PBE and r²SCAN to hybrids and G₀W₀, it took 0.2 eV off the gap in the median, and up to 0.6."]}, "run_times": {"this_calculation": ["revPBE single point, 2 runs (2 atoms): 2 s (9×9×9 k-mesh) and 4 s (6×6×6 k-mesh, spin-polarised) on 4 vCPUs (Intel Xeon).", "revPBE relaxation (2 atoms, 7×7×7 k-mesh, 5 steps): 6 s on 4 vCPUs (Intel Xeon).", "revPBE single point with band energies, 6 runs (2 atoms, 432 k-points): from 1 s (bands at 84 k-points) to 1 s (bands at 12 k-points) on 4 vCPUs (AMD EPYC), summing to 6 s.", "Together these used 72 vCPU-seconds."]}}